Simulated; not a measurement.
{"formula": "BiCuF6", "space_group": "C2/m", "property": "magnetic ground state among collinear orders", "method": {"name": "r²SCAN+rVV10", "program": "dft", "known_error": "On insulators without a U in our tests, it told rightly whether a magnet has a net moment or is an antiferromagnet in 124 of 135, missed measured ordered moments by 0.4 μB on average, and gave an order to 9 of 22 that really have none. Its competing phases and elements may have used any of our builds. Put on one zero, their energies agreed within 0.13 meV per atom in nine of ten, but about one magnetic run in fifty ended in another state."}, "notes": ["The moments are spins alone, and a site's is that within a sphere whose radius is about 0.4 of its atom's shortest bond.", "A label such as F1 counts that element's sites, in the structure's order.", "The values with spin–orbit coupling rest on a further run, with no atom moved and the spins started along c. All the others leave it out.", "Without a U, the gap in r²SCAN+rVV10 of a compound with moments on an open d shell can be several times too narrow."], "caution": "Some of these results are doubtful; see the notes after them.", "structure": {"cell": {"a": 5.541, "b": 7.491, "c": 4.813, "beta": 100.91}, "sites": [["Bi", "2a", 0, 0, 0], ["Cu", "2d", 0, 0.5, 0.5], ["F", "4i", 0.2146, 0, 0.6488], ["F", "8j", 0.1547, 0.333, 0.772]], "relaxed_in": "r²SCAN+rVV10", "starting_structure": "a calculated one from the Alexandria database"}, "values": {"magnetic_order": "antiferromagnetic", "kind_of_order_is_decided_in_this_method": true, "net_moment_μB_per_formula_unit": 0.0, "site_moments_μB": {"Cu": [1.19, -1.19], "F1": [0.1, -0.1], "F2": [0.12, -0.12]}, "with_spin_orbit": {"sizes_of_spin_moments_μB": {"Cu": 1.19}}, "without_it_on_the_same_k_points": {"sizes_of_spin_moments_μB": {"Cu": 1.19}}, "list_of_orders": [{"order": "the ground state's order (spins opposed in none of the Cu–Cu pairs at 4.66 Å and all at 4.82 Å)", "energy_meV_per_magnetic_atom": -26}, {"order": "spins opposed in half of the Cu–Cu pairs at 4.66 Å and none at 4.82 Å", "energy_meV_per_magnetic_atom": -21}, {"order": "spins opposed in half of the Cu–Cu pairs at 4.66 Å and half at 4.82 Å", "energy_meV_per_magnetic_atom": -21}, {"order": "spins opposed in all of the Cu–Cu pairs at 4.66 Å and none at 4.82 Å", "energy_meV_per_magnetic_atom": -13.2}, {"order": "parallel spins", "energy_meV_per_magnetic_atom": 0}]}, "ground_state": {"method": "r²SCAN+rVV10", "program": "dft", "energy_above_hull_meV_per_atom": 80}, "notes_on_the_results": {"notes": ["By their coarse meshes of k-points, the list's energies can be several meV off.", "Spins are parallel out to 4.66 Å, and opposed in all of the Cu–Cu pairs at 4.81 Å and in none at 5.54 Å. The spins form alternating (001) layers, 4.7 Å apart.", "This is the lowest state found from 12 collinear starts. The list's distances and energies, per Cu, are from rougher runs with fewer k-points, on the structure relaxed from parallel spins. With the two compared states relaxed and with the full k-points, this state lies 26 meV per Cu below parallel spins. The list leaves out further states, from −10.6 up."]}}